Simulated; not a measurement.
{"formula": "Ta2GaC", "space_group": "R3m", "property": "relaxed structure and formation energy", "method": {"name": "r²SCAN", "program": "dft", "known_error": "On alloys and other crystals with few anions or none in our tests, it missed measured formation enthalpies by 0.05 eV per atom and volumes by 1.5% on average. Its competing phases and elements may have used any of our builds. Put on one zero, their energies agreed within 0.13 meV per atom in nine of ten, but about one magnetic run in fifty ended in another state."}, "notes": ["A learned potential took the relaxation's first steps, and DFT finished it. No distortion of lower symmetry was looked for, except any that an order of spins or orbitals brings, so the crystal may be unstable against one.", "The values with spin–orbit coupling rest on a further run, with no atom moved. All the others leave it out.", "The hull is built from a list of measured and predicted phases of these elements, in the same method. Most of those were relaxed by a learned potential and then loosely by DFT, which in a few left the potential's cell as it was.", "In our tests the cohesive energies of 22 transition metals missed by 0.4 eV per atom on average, and a compound carries its elements' errors in proportion.", "The states at the Fermi level are averaged over about 0.1 eV.", "A label such as Ta1 counts that element's sites, in the structure's order.", "The formation energy is relative to bcc Ta, α-Ga and graphite."], "structure": {"cell": {"a": 3.087, "c": 20.558}, "sites": [["Ta", "3a", 0, 0, 0], ["Ta", "3a", 0, 0, 0.2117], ["Ga", "3a", 0, 0, 0.4382], ["C", "3a", 0, 0, 0.6061]], "relaxed_in": "r²SCAN", "before_relaxation": {"source": "a calculated one from the Alexandria database", "space_group": "R3m", "cell": {"a": 3.119, "c": 20.629}, "sites": [["Ta", "3a", 0, 0, 0], ["Ta", "3a", 0, 0, 0.2138], ["Ga", "3a", 0, 0, 0.4394], ["C", "3a", 0, 0, 0.6072]]}}, "values": {"formation_energy_eV_per_atom": -0.579, "energy_above_hull_meV_per_atom": 0, "cohesive_energy_eV_per_atom": 7.17, "band_gap_eV": 0.0, "states_at_fermi_level_per_eV_per_atom": 0.34, "unenhanced_sommerfeld_coefficient_mJ_per_K2_per_mol_of_atoms": 0.8, "density_g_per_cm3": 13.02, "volume_Å3_per_atom": 14.14, "magnetic_order": "none", "formation_energy_with_spin_orbit_eV_per_atom": -0.582, "band_gap_with_spin_orbit_eV": 0.0, "states_at_fermi_level_with_spin_orbit_per_eV_per_atom": 0.38, "dimensions_of_bonding": 3, "is_polar": true, "nearest_neighbours_Å": {"Ta–C": 2.17, "Ta–Ga": 2.8}, "neighbours": {"Ta1": "3 C at 2.17 Å, 3 Ga at 2.80 Å and 9 Ta (3 at 3.07 and 6 at 3.09 Å)", "Ta2": "3 C at 2.18 Å, 3 Ga at 2.83 Å and 9 Ta (3 at 3.07 and 6 at 3.09 Å)", "Ga": "6 Ta (3 at 2.80 and 3 at 2.83 Å) and 6 Ga at 3.09 Å", "C": "6 Ta (3 at 2.17 and 3 at 2.18 Å) [CTa₆ octahedron]"}, "lowest_mixture_of_other_formulas": [{"formula": "Ta3GaC2", "space_group": "P6_3/mmc", "share_of_atoms": 0.659, "formation_energy_eV_per_atom": -0.64, "structure_is_by_analogy": true}, {"formula": "Ta5Ga3C", "space_group": "P6_3/mcm", "share_of_atoms": 0.273, "formation_energy_eV_per_atom": -0.471, "structure_is_from": "our own calculations"}, {"formula": "Ta5Ga13", "space_group": "Cmmm", "share_of_atoms": 0.068, "formation_energy_eV_per_atom": -0.232, "structure_is_by_analogy": true}], "energy_above_that_mixture_meV_per_atom": -13}, "measured": ["Measured on Ta2GaC (P63/mmc): density 13.05 g/cm³ (theoretical density from lattice parameters)."], "notes_on_the_results": {"notes": ["Through its 3 C, each Ta shares edges with 3 Ta, and corners with 9 Ta (Ta–C–Ta 90 to 180°). That count leaves out Ga.", "Another structure of this formula, one from the Materials Project in space group P6_3/mmc, lies 2 meV per atom above the crystal, which counts as a tie, and has nearly the same volume.", "No lower state came from starting with parallel spins."]}, "run_times": {"relaxation_and_ground_state": ["The learned potential PET-MAD, first guess at the structure, which DFT may not use (4 atoms): 10 s on 4 vCPUs (Intel Xeon).", "r²SCAN single point, 4 runs (4 atoms): from 5 s (722 k-points, light settings) to 9 s (722 k-points, spin-polarised, light settings) on 4 vCPUs (AMD EPYC), summing to 28 s.", "r²SCAN relaxation (4 atoms, 722 k-points, 5 steps): 9 s on 4 vCPUs (AMD EPYC).", "r²SCAN relaxation (4 atoms, 4,624 k-points, 5 steps): 12 s on 16 vCPUs (AMD EPYC).", "r²SCAN single point with band energies (4 atoms, 800 k-points, bands at 438 k-points): 15 s on 4 vCPUs (AMD EPYC).", "r²SCAN single point with density of states (4 atoms, 2,700 k-points): 13 s on 4 vCPUs (AMD EPYC).", "r²SCAN+SOC single point with density of states (4 atoms, 2,700 k-points): 17 s on 16 vCPUs (AMD EPYC).", "Together these used 13 vCPU-minutes."]}}